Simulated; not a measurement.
{"formula": "Ra3Gd2MoO9", "space_group": "P-3m1", "property": "electric field gradients and quadrupole couplings", "method": {"name": "r²SCAN", "program": "dft", "known_error": "In our tests on 74 crystals, none a known magnet or with a U, 83 quadrupole couplings lay typically 10% from the measured ones, but small ones can be far off, and in four salts with nearly degenerate d orbitals Fe's Mössbauer splittings were mostly 1.6 to 3 times too large."}, "notes": ["The gradients are for atoms at rest. Vzz is the tensor's principal value of largest size. A coupling is the size of eQVzz/h, for the isotope's tabulated quadrupole moment Q (Stone, IAEA, INDC(NDS)-0833, 2021). A site's number counts its element's sites in the structure's order.", "Spin–orbit coupling is left out, which can move the gradients at and beside Gd. In our tests it moved some heavy elements' by next to nothing, and Bi's in Bi₂Se₃ by over half.", "The gradient at Gd is less sure than the known error says: in our tests on three metals, Gd's was 0.4 to 1.6 times the measured one.", "We haven't compared a gradient at Ra1 and Ra2 with measurement, so the known error doesn't cover it.", "The gradients are those of the magnetic state, whose order, uneven filling of the orbitals or slight distortion can give a site a gradient or an asymmetry that the structure's symmetry forbids. Where it makes a site's atoms differ, the largest is given. An NQR line leaves out the hyperfine field of that order, which would split it.", "The remaining notes are on the crystal's structure and ground state.", "Nearly all the compounds of Ra from which the hull is built are copies of like elements' compounds, so a missing competing phase is likelier than usual.", "The gap in r²SCAN is typically 20 to 30% too narrow, by our tests.", "r²SCAN can choose the wrong magnetic order, or give one to a crystal that really has none."], "caution": "The crystal's structure or ground state is in some doubt; see the notes after the results.", "structure": {"cell": {"a": 6.145, "c": 7.506}, "sites": [["Ra", "1a", 0, 0, 0], ["Ra", "2d", "1/3", "2/3", 0.323], ["Gd", "2d", "1/3", "2/3", 0.8292], ["Mo", "1b", 0, 0, 0.5], ["O", "3e", 0.5, 0, 0], ["O", "6i", 0.1491, 0.8509, 0.647]], "relaxed_in": "r²SCAN", "starting_structure": "a guess, made by putting other elements into another crystal's structure, with its cell estimated from like compounds, by learned potentials and a fit to DFT's volumes"}, "values": {"sites": {"Ra1": {"Vzz_1e21_V_per_m2": 5.83, "asymmetry": 0.0}, "Ra2": {"Vzz_1e21_V_per_m2": -3.3, "asymmetry": 0.0}, "Gd": {"Vzz_1e21_V_per_m2": -0.47, "asymmetry": 0.0, "isotope": "155Gd", "quadrupole_coupling_size_MHz": 14.3, "highest_NQR_line_MHz": 7.16}, "Mo": {"Vzz_1e21_V_per_m2": 1.24, "asymmetry": 0.0, "isotope": "95Mo", "quadrupole_coupling_size_MHz": 0.662, "highest_NQR_line_MHz": 0.199}, "O1": {"Vzz_1e21_V_per_m2": -3.3, "asymmetry": 0.06, "Vzz_axis": "towards a neighbouring Gd", "isotope": "17O", "quadrupole_coupling_size_MHz": 2.04, "highest_NQR_line_MHz": 0.612}, "O2": {"Vzz_1e21_V_per_m2": 0.37, "asymmetry": 0.37, "Vzz_axis": "at right angles to c", "isotope": "17O", "quadrupole_coupling_size_MHz": 0.228, "highest_NQR_line_MHz": 0.067}}}, "ground_state": {"method": "r²SCAN", "program": "dft", "energy_above_hull_meV_per_atom": 0, "magnetic_order": "ferromagnetic", "kind_of_order_is_decided_in_this_method": false}, "notes_on_the_results": {"notes": ["By Löwdin's projections, O1's p orbital along the axis of Vzz holds 1.66 electrons, and the two across it 1.65 each on average; O2's p orbital along the axis of Vzz holds 1.63 electrons, and the two across it 1.64 each on average. These counts move charge from anions to cations, so they compare only between sites with like neighbours, and to about 0.03 electron. In our tests an imbalance of under 0.2 electron followed the gradient poorly.", "The remaining notes are on the crystal's structure and ground state.", "The magnetic order is undecided, since the lowest states are too close to rank with confidence.", "The gap depends on the order: in r²SCAN and on the same k-points, another state, with opposed spins and no net moment, has a gap that is 0.28 eV wider."]}, "run_times": {"this_property": ["r²SCAN single point with electric field gradients (15 atoms, 144 k-points, spin-polarised): 2.4 min on 4 vCPUs (Intel Xeon).", "r²SCAN single point (15 atoms, 144 k-points, spin-polarised): 2.6 min on 4 vCPUs (Intel Xeon).", "Together these used 20 vCPU-minutes."]}}